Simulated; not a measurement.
{"material": "amorphous ErTaO₄ on monolayer WS₂", "family": "amorphous insulators on monolayer channels", "design": {"channel": "WS2", "host": "Ta", "guest": "Er", "share": 0.5, "nitrogen": 0}, "what": "one cell of amorphous ErTaO₄", "formula": "Er16Ta16O64", "method": "Quenched from the melt with the learned potential PET-MAD, which also gave the vibrations, and relaxed with its cell in r²SCAN (our DFT code). The gap with vibrations is from one snapshot, so its difference from the gap at rest is noisy. A gap is at Γ. It passes over one filled level for every 20 anions, and up to as many empty ones that are spread over fewer than ten atoms. The optical permittivity is from r²SCAN in VASP.", "check_against_measurements": {"summary": "This method failed its check, against 20 barriers for holes by photoemission on MoS₂ and WS₂ of one or more layers. A change of insulator was 1.31 eV off (root mean square), where 0.5 was allowed and predicting no change gives 1.28. The values were 1.0 eV off, and the worst, one each of TiO₂ and ZnO, 2.5 eV. Three changes of channel on silica were 0.95 eV off, against 0.57. Six conduction edges by internal photoemission were from 0.4 eV too low to 1.4 eV too high. These figures are from before hydrogen was tethered to the anions in the melt. The channel's gap, which the barrier for electrons subtracts, is unchecked, as are the density, the permittivity and the bonds.", "properties": {}}, "known_limit": "Where our DFT code holds a lanthanide's 4f shell in the core, it uses pslibrary's PAW files with an added f projector. That projector was set by agreement with VASP, so a repeat in VASP isn't wholly independent.", "caveats": ["The learned potential treated Er as Y. DFT has Er with its 4f shell in the core, so the edges leave out any 4f levels.", "By our own rule, a cell is partly crystallised if its cations' strongest Bragg peak is over half a perfect crystal's. Glassy ones have 0.15 to 0.4 of it, and some lie between.", "The hybrid's gaps of these glasses can miss those of real films by about 2 eV either way. Silica's is 9.9 eV against a measured 8.9 (Afanas'ev and Stesmans, 2000)."], "quench_ps": 13.8, "partly_crystallised": false, "density_g_cm3": 7.816, "optical_permittivity_zz": 3.741, "gap_ev": {"r2scan": 4.301, "hse06": 5.414, "dielectric_dependent_pbe0": 6.349, "dielectric_dependent_pbe0_with_vibrations": 6.036}, "cations": {"Er": {"anions_around": 6.875, "median_bond_angstrom": 2.29}, "Ta": {"anions_around": 5.625, "median_bond_angstrom": 1.949}}, "largest_force_left_ev_angstrom": 0.036, "structure_from_learned_potential": {"lattice_angstrom": [[11.396, 0.0, 0.0], [0.0, 11.396, 0.0], [0.0, 0.0, 11.396]], "sites_fractional": [["O", 0.7291, 0.3052, 0.2945], ["Er", 0.4881, 0.5495, 0.3366], ["O", 0.3333, 0.7084, 0.6925], ["O", 0.0813, 0.0202, 0.2444], ["Ta", 0.4824, 0.6408, 0.6683], ["O", 0.5386, 0.4667, 0.9363], ["O", 0.3975, 0.2531, 0.6307], ["Ta", 0.7562, 0.9324, 0.18], ["O", 0.7268, 0.7712, 0.1275], ["O", 0.3961, 0.6858, 0.9381], ["O", 0.6956, 0.8831, 0.8712], ["O", 0.0298, 0.5087, 0.7436], ["O", 0.6602, 0.3672, 0.7696], ["O", 0.6887, 0.2755, 0.0041], ["Er", 0.9822, 0.9201, 0.9092], ["Er", 0.567, 0.7967, 0.0119], ["O", 0.0546, 0.0782, 0.0203], ["O", 0.2113, 0.8747, 0.4681], ["Ta", 0.7136, 0.4217, 0.9164], ["O", 0.6729, 0.5951, 0.3364], ["O", 0.5583, 0.1214, 0.8761], ["O", 0.8937, 0.1473, 0.4632], ["Ta", 0.4293, 0.5525, 0.0264], ["Ta", 0.0398, 0.3866, 0.1701], ["Er", 0.0904, 0.1038, 0.4155], ["O", 0.0983, 0.6944, 0.3105], ["O", 0.2098, 0.4286, 0.5412], ["O", 0.8006, 0.0993, 0.2002], ["O", 0.441, 0.4885, 0.6857], ["O", 0.7571, 0.909, 0.3388], ["O", 0.7732, 0.5746, 0.8817], ["O", 0.7248, 0.049, 0.6738], ["Ta", 0.6991, 0.0421, 0.8307], ["Er", 0.2067, 0.5403, 0.6931], ["O", 0.2934, 0.8366, 0.2128], ["Ta", 0.6467, 0.3268, 0.1589], ["O", 0.9357, 0.2633, 0.0866], ["O", 0.9707, 0.3843, 0.5134], ["Ta", 0.2403, 0.3368, 0.9648], ["Ta", 0.4778, 0.0896, 0.0336], ["O", 0.5367, 0.1919, 0.1594], ["O", 0.3351, 0.6444, 0.3891], ["O", 0.5006, 0.6436, 0.1403], ["O", 0.1843, 0.2727, 0.1178], ["Ta", 0.1851, 0.0961, 0.7331], ["O", 0.3067, 0.4584, 0.0839], ["O", 0.1821, 0.1651, 0.5839], ["O", 0.1627, 0.8671, 0.9496], ["Ta", 0.076, 0.8353, 0.5848], ["Er", 0.3093, 0.8505, 0.8381], ["Ta", 0.9619, 0.1095, 0.1606], ["O", 0.2638, 0.1999, 0.3765], ["O", 0.5513, 0.6371, 0.5173], ["Ta", 0.2365, 0.7658, 0.3457], ["O", 0.3225, 0.0405, 0.7974], ["Er", 0.8196, 0.9696, 0.5189], ["Ta", 0.3077, 0.3006, 0.5045], ["O", 0.3893, 0.2441, 0.9677], ["Er", 0.8544, 0.4176, 0.6661], ["O", 0.4097, 0.3764, 0.3989], ["Er", 0.9845, 0.2237, 0.9038], ["Er", 0.9688, 0.5571, 0.9172], ["O", 0.5818, 0.7027, 0.7792], ["O", 0.3448, 0.0932, 0.1308], ["Ta", 0.8605, 0.3033, 0.4114], ["Er", 0.208, 0.966, 0.1071], ["O", 0.9287, 0.847, 0.6672], ["Er", 0.0593, 0.5343, 0.4178], ["Er", 0.4731, 0.3221, 0.7905], ["Er", 0.784, 0.736, 0.76], ["O", 0.9069, 0.9324, 0.1057], ["O", 0.9777, 0.5367, 0.1121], ["O", 0.1775, 0.2334, 0.8386], ["O", 0.1674, 0.9126, 0.6996], ["Er", 0.3501, 0.2821, 0.2215], ["O", 0.0045, 0.2309, 0.2859], ["O", 0.6119, 0.9789, 0.0924], ["Ta", 0.7348, 0.6597, 0.4837], ["O", 0.5081, 0.4155, 0.1882], ["O", 0.298, 0.4471, 0.8533], ["O", 0.7245, 0.4708, 0.0976], ["O", 0.426, 0.9321, 0.9823], ["Er", 0.821, 0.603, 0.2114], ["O", 0.0023, 0.939, 0.4763], ["O", 0.722, 0.8034, 0.5587], ["O", 0.9347, 0.7409, 0.8825], ["O", 0.1055, 0.6727, 0.5698], ["O", 0.8349, 0.0874, 0.9038], ["O", 0.7515, 0.342, 0.5227], ["O", 0.0283, 0.0723, 0.7795], ["O", 0.1523, 0.4338, 0.2782], ["O", 0.8797, 0.6522, 0.4069], ["O", 0.869, 0.3712, 0.8623], ["O", 0.7774, 0.5848, 0.6244], ["O", 0.9184, 0.4365, 0.2958], ["O", 0.0832, 0.3998, 0.9773]]}, "structure_after_r2scan": {"lattice_angstrom": [[11.208, 0.735, -0.063], [0.735, 10.776, -0.282], [-0.063, -0.282, 11.66]], "sites_fractional": [["O", 0.7018, 0.353, 0.2956], ["Er", 0.5296, 0.4948, 0.3723], ["O", 0.366, 0.6557, 0.7055], ["O", 0.109, 0.0082, 0.2257], ["Ta", 0.5361, 0.6233, 0.703], ["O", 0.5203, 0.4225, 0.9653], ["O", 0.4085, 0.2445, 0.6321], ["Ta", 0.7455, 0.9443, 0.1834], ["O", 0.7477, 0.7773, 0.1257], ["O", 0.4296, 0.6726, 0.9435], ["O", 0.6969, 0.9229, 0.8994], ["O", 0.0219, 0.5329, 0.7454], ["O", 0.6629, 0.2618, 0.7872], ["O", 0.7008, 0.2411, 0.9858], ["Er", 0.0074, 0.9171, 0.8672], ["Er", 0.5944, 0.7814, 0.9914], ["O", 0.067, 0.0631, 0.0176], ["O", 0.2087, 0.8787, 0.4352], ["Ta", 0.6926, 0.4077, 0.9031], ["O", 0.6763, 0.6263, 0.3519], ["O", 0.5353, 0.1157, 0.8886], ["O", 0.7908, 0.1845, 0.478], ["Ta", 0.4454, 0.5567, 0.0582], ["Ta", 0.0283, 0.4122, 0.1559], ["Er", 0.1196, 0.0792, 0.3999], ["O", 0.0953, 0.6766, 0.3201], ["O", 0.2094, 0.4247, 0.5419], ["O", 0.7663, 0.1345, 0.1753], ["O", 0.5723, 0.4718, 0.7715], ["O", 0.7459, 0.9415, 0.3384], ["O", 0.7181, 0.5881, 0.9245], ["O", 0.7397, 0.0196, 0.7008], ["Ta", 0.71, 0.0894, 0.8516], ["Er", 0.1998, 0.5494, 0.6935], ["O", 0.2838, 0.7757, 0.1822], ["Ta", 0.6549, 0.2911, 0.1464], ["O", 0.9441, 0.2716, 0.1002], ["O", 0.9751, 0.3518, 0.5042], ["Ta", 0.2311, 0.3734, 0.9567], ["Ta", 0.4585, 0.0818, 0.032], ["O", 0.5179, 0.2036, 0.1466], ["O", 0.359, 0.6149, 0.3689], ["O", 0.56, 0.6501, 0.1292], ["O", 0.1744, 0.2925, 0.0958], ["Ta", 0.1968, 0.1067, 0.7233], ["O", 0.2874, 0.4973, 0.0645], ["O", 0.2002, 0.1543, 0.5691], ["O", 0.1849, 0.8421, 0.9182], ["Ta", 0.0868, 0.8473, 0.5734], ["Er", 0.3434, 0.8352, 0.8205], ["Ta", 0.9683, 0.096, 0.1569], ["O", 0.2662, 0.19, 0.3655], ["O", 0.5532, 0.614, 0.5416], ["Ta", 0.2392, 0.7372, 0.327], ["O", 0.3362, 0.0362, 0.7885], ["Er", 0.8015, 0.9918, 0.5173], ["Ta", 0.3151, 0.2799, 0.503], ["O", 0.3628, 0.2454, 0.9685], ["Er", 0.8832, 0.4543, 0.6525], ["O", 0.4211, 0.345, 0.4056], ["Er", 0.9936, 0.2292, 0.9111], ["Er", 0.9191, 0.5798, 0.9162], ["O", 0.5576, 0.7749, 0.7829], ["O", 0.3278, 0.0942, 0.1337], ["Ta", 0.8419, 0.3148, 0.407], ["Er", 0.2313, 0.9358, 0.0813], ["O", 0.9534, 0.8555, 0.6705], ["Er", 0.0613, 0.5201, 0.4226], ["Er", 0.4651, 0.2917, 0.8037], ["Er", 0.7642, 0.8123, 0.7445], ["O", 0.9073, 0.9404, 0.1294], ["O", 0.9405, 0.5659, 0.1073], ["O", 0.1696, 0.2518, 0.8268], ["O", 0.1948, 0.9068, 0.6787], ["Er", 0.3266, 0.2916, 0.2207], ["O", 0.9618, 0.1845, 0.3114], ["O", 0.5902, 0.974, 0.107], ["Ta", 0.7298, 0.6468, 0.5047], ["O", 0.4977, 0.4325, 0.1928], ["O", 0.2982, 0.4397, 0.8246], ["O", 0.722, 0.4313, 0.0781], ["O", 0.4149, 0.9188, 0.9826], ["Er", 0.7583, 0.5907, 0.1855], ["O", 0.9914, 0.9711, 0.4835], ["O", 0.7206, 0.8169, 0.5491], ["O", 0.9057, 0.7644, 0.8706], ["O", 0.1309, 0.6746, 0.5539], ["O", 0.8685, 0.0843, 0.9062], ["O", 0.7451, 0.4431, 0.5027], ["O", 0.0419, 0.0829, 0.7683], ["O", 0.1512, 0.4244, 0.2712], ["O", 0.8969, 0.6072, 0.5099], ["O", 0.8554, 0.3842, 0.8375], ["O", 0.7348, 0.6157, 0.6799], ["O", 0.9164, 0.4428, 0.2892], ["O", 0.0582, 0.4245, 0.9686]]}, "run_times": ["r²SCAN and HSE06 on the channel in our DFT code, 2 runs (3 to 12 atoms): 22 to 28 s each on 16 vCPUs (AMD EPYC, Intel Xeon).", "melt, quench and vibrations of the glass with PET-MAD, 6 runs (96 atoms): 819 to 1,031 s each on 4 vCPUs (Intel Xeon).", "r²SCAN relaxation of the glass in our DFT code, 6 runs (96 atoms): 144 to 791 s each on 16 vCPUs (AMD EPYC, Intel Xeon).", "levels of the glass in our DFT code, once with HSE06 and twice with dielectric-dependent PBE0, 6 runs (96 atoms): 209 to 1,172 s each on 16 vCPUs (AMD EPYC, Intel Xeon).", "melt and quench of the film with PET-MAD, 16 runs (120 atoms): 681 to 2,093 s each on 4 vCPUs (AMD EPYC, Intel Xeon).", "relaxation of the sheet on the film with PET-MAD and D3, 16 runs (156 atoms): 253 to 636 s each on 4 vCPUs (AMD EPYC, Intel Xeon).", "r²SCAN+rVV10 relaxation of the stack in our DFT code, 16 runs (156 atoms): 68 to 209 s each on 16 vCPUs (AMD EPYC, Intel Xeon)."]}